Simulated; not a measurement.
{"formula": "AgCuAl2Te4", "space_group": "I-4", "property": "Seebeck coefficient against doping and temperature", "of": {"carriers": "electrons"}, "method": {"name": "Boltzmann equation at a constant relaxation time, on HSE06's bands with spin–orbit coupling, as our own script fitted them to its levels and r²SCAN's", "program": "The DFT code and BoltzTraP2 26.3.1"}, "notes": ["BoltzTraP2 interpolated the bands from 192 k-points that symmetry leaves distinct, and misses further points near the edges by about 1 meV.", "Each mass is that of one parabolic band with as many electrons and the same conductivity or Seebeck coefficient.", "The values without an axis are for grains of all orientations side by side.", "While one sign of carrier conducts, the coefficient depends on how the relaxation time changes with energy, and not on its length. The second set of values has scattering in proportion to the density of states, which in doped crystals missed measurements by more, nearly always falling short, and sometimes had the wrong sign.", "Doping only moves the Fermi level in the static crystal's bands, which is crude at 10²¹ per cm³. Phonon drag and polarons are left out, and whether the crystal can be so doped or so heated isn't calculated.", "The remaining notes are on the crystal's structure and ground state.", "r²SCAN+rVV10 puts Cu's and Ag's filled d levels too high, so such a compound's gap is typically 0.6 to 1.1 eV too narrow, and can close.", "With spin–orbit coupling a gap in r²SCAN+rVV10 is usually too narrow, so it needn't be nearer the real one than the gap without."], "caution": "Some of these results are doubtful; see the notes after them.", "structure": {"cell": {"a": 6.16, "c": 12.05}, "sites": [["Ag", "2a", 0, 0, 0], ["Cu", "2c", 0, 0.5, 0.25], ["Al", "2b", 0, 0, 0.5], ["Al", "2d", 0, 0.5, 0.75], ["Te", "8g", 0.2372, 0.2445, 0.3692]], "relaxed_in": "r²SCAN+rVV10", "starting_structure": "a calculated one from the Open Quantum Materials Database"}, "values": {"net_doping_per_cm3": [1e+18, 1e+19, 1e+20, 1e+21], "seebeck_coefficient_microvolt_per_K": {"300 K": [-256, -101, -68, -54], "600 K": [-386, -217, -141, -95], "900 K": [-522, -338, -212, -125]}, "seebeck_coefficient_with_scattering_by_density_of_states_microvolt_per_K": {"300 K": [-201, -51, 11, 8], "600 K": [-289, -108, 13, 20], "900 K": [-369, -179, -26, 24]}, "seebeck_coefficient_by_axis_microvolt_per_K": {"a": {"300 K": [-256, -102, -70, -57], "600 K": [-388, -219, -144, -101], "900 K": [-527, -344, -218, -132]}, "c": {"300 K": [-255, -100, -64, -45], "600 K": [-382, -212, -134, -79], "900 K": [-510, -326, -198, -106]}}, "conductivity_over_relaxation_time_1e18_per_ohm_m_s": {"300 K": [0.17, 1.5, 10, 57], "600 K": [0.14, 1.3, 9.1, 53], "900 K": [0.1, 0.97, 7.6, 48]}, "conductivity_over_relaxation_time_by_axis_1e18_per_ohm_m_s": {"a": {"300 K": [0.17, 1.6, 11, 61], "600 K": [0.15, 1.3, 9.5, 58], "900 K": [0.11, 1.0, 8.0, 53]}, "c": {"300 K": [0.17, 1.5, 9.2, 49], "600 K": [0.14, 1.2, 8.2, 44], "900 K": [0.094, 0.89, 6.7, 38]}}, "fermi_level_above_the_conduction_band_bottom_eV": {"300 K": [-0.01, 0.1, 0.28, 0.49], "600 K": [-0.08, 0.05, 0.24, 0.47], "900 K": [-0.22, -0.03, 0.18, 0.43]}, "conductivity_mass_in_electron_masses": {"300 K": [0.16, 0.18, 0.28, 0.5], "600 K": [0.2, 0.22, 0.31, 0.53], "900 K": [0.28, 0.29, 0.37, 0.59]}, "seebeck_mass_in_electron_masses": {"300 K": [0.15, 0.17, 0.5, 1.8], "600 K": [0.22, 0.26, 0.6, 1.7], "900 K": [0.42, 0.46, 0.77, 1.6]}, "highest_power_factor_over_relaxation_time_1e10_W_per_m_K2_s": {"300 K": 16, "600 K": 47, "900 K": 75}, "doping_at_that_power_factor_per_cm3": {"300 K": 1e+21, "600 K": 1e+21, "900 K": 1e+21}, "seebeck_coefficient_at_that_power_factor_microvolt_per_K": {"300 K": -54, "600 K": -95, "900 K": -125}, "with_a_coefficient_of_at_least_100_microvolt_per_K": {"highest_power_factor_over_relaxation_time_1e10_W_per_m_K2_s": {"300 K": 1.6, "600 K": 45}, "doping_at_that_power_factor_per_cm3": {"300 K": 1e+19, "600 K": 8e+20}, "seebeck_coefficient_at_that_power_factor_microvolt_per_K": {"300 K": -101, "600 K": -101}}, "gap_of_these_bands_eV": 1.94}, "ground_state": {"method": "r²SCAN+rVV10", "program": "dft", "energy_above_hull_meV_per_atom": 7, "magnetic_order": "none"}, "notes_on_the_results": {"notes": ["The bands are r²SCAN's, corrected by a fit to HSE06's own levels at 39 k-points. Near the edges the fit misses a point that is left out of it by about 2 meV, on average.", "The bands have a gap of 1.94 eV, against a gap of 1.47 eV in r²SCAN with spin–orbit coupling.", "Within 0.3 eV of their bottom, the conduction bands have minima at Γ (one valley) and at the zone-boundary point k = (0.5, 0.5, 0) (2 valleys, 0.20 eV higher). Here k is in the reciprocal axes of the conventional cell. Valleys with a barrier of under 15 meV between them count as one.", "The highest power factor is sought among the dopings of 10¹⁷ to 10²¹ per cm³ that give the coefficient the carriers' own sign, and leave the Fermi level within 0.5 eV of the gap. At 300, 600 and 900 K it is still rising at one of those limits. At 300 and 600 K its coefficient is under 100 μV/K in size, so the carriers' own conduction of heat would leave a poor thermoelectric."], "on_the_method": {"known_error": "In our only tests with gaps over 1 eV in r²SCAN, on three oxides and TiCoSb, whose gaps reach 2.2 eV, it fell short of all 14 measured coefficients, typically by a third."}}, "run_times": {"this_property": ["r²SCAN single point, 2 runs (8 atoms): 10 s (36 k-points) and 19 s (200 k-points) on 4 vCPUs (AMD EPYC).", "r²SCAN single point with band energies, 2 runs (8 atoms, 36 k-points): 14 s (bands at 18 k-points) and 20 s (bands at 62 k-points) on 4 vCPUs (AMD EPYC).", "r²SCAN+SOC single point with band energies, 3 runs (8 atoms, 36 k-points): from 18 s (bands at 34 k-points) to 44 s (bands at 115 k-points) on 16 vCPUs (AMD EPYC), summing to 89 s.", "r²SCAN+SOC single point with band energies, 4 runs (8 atoms, 36 k-points): from 19 s (bands at 4 k-points) to 30 s (bands at 7 k-points) on 4 vCPUs (AMD EPYC), summing to 91 s.", "Gaussian-process model of a hybrid's correction to the bands, 3 runs: 1 to 2 s each on 4 vCPUs (AMD EPYC), summing to 4 s.", "HSE06+SOC single point with band energies, 2 runs (8 atoms, 16 k-points, light settings): 3.4 min (bands at 15 k-points) and 4.2 min (bands at 19 k-points) on 16 vCPUs (AMD EPYC).", "BoltzTraP2, band interpolation and Boltzmann transport (8 atoms, 16 bands, 192 irreducible k-points): 11 s on 4 vCPUs (AMD EPYC).", "BoltzTraP2, band interpolation and search for valleys (8 atoms, 16 bands, 192 irreducible k-points): 7 s on 4 vCPUs (AMD EPYC).", "Together these used 2.6 vCPU-hours."]}}